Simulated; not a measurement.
{"formula": "Ti4AlSb", "space_group": "C2/m", "property": "electric field gradients and quadrupole couplings", "method": {"name": "r²SCAN", "program": "dft", "known_error": "In our tests on 74 crystals, none a known magnet or with a U, 83 quadrupole couplings lay typically 10% from the measured ones, but small ones can be far off, and in four salts with nearly degenerate d orbitals Fe's Mössbauer splittings were mostly 1.6 to 3 times too large."}, "notes": ["The gradients are for atoms at rest. Vzz is the tensor's principal value of largest size. A coupling is the size of eQVzz/h, for the isotope's tabulated quadrupole moment Q (Stone, IAEA, INDC(NDS)-0833, 2021). A site's number counts its element's sites in the structure's order.", "Spin–orbit coupling is left out, which can move the gradients at and beside Sb. In our tests it moved some heavy elements' by next to nothing, and Bi's in Bi₂Se₃ by over half.", "The gradients are those of the magnetic state, whose order, uneven filling of the orbitals or slight distortion can give a site a gradient or an asymmetry that the structure's symmetry forbids. Where it makes a site's atoms differ, the largest is given. An NQR line leaves out the hyperfine field of that order, which would split it."], "caution": "Some of these results are doubtful; see the notes after them.", "structure": {"cell": {"a": 9.512, "b": 3.709, "c": 6.228, "beta": 108.77}, "sites": [["Ti", "4i", 0.3315, 0, 0.6752], ["Ti", "4i", 0.3334, 0, 0.1561], ["Al", "2a", 0, 0, 0], ["Sb", "2c", 0, 0, 0.5]], "relaxed_in": "r²SCAN", "starting_structure": "a calculated one from the Alexandria database"}, "values": {"sites": {"Ti1": {"Vzz_1e21_V_per_m2": -1.89, "asymmetry": 0.67, "isotope": "49Ti", "quadrupole_coupling_size_MHz": 11.3, "highest_NQR_line_MHz": 2.3}, "Ti2": {"Vzz_1e21_V_per_m2": 2.22, "asymmetry": 0.97, "isotope": "49Ti", "quadrupole_coupling_size_MHz": 13.2, "highest_NQR_line_MHz": 2.55}, "Al": {"Vzz_1e21_V_per_m2": 3.01, "asymmetry": 0.02, "isotope": "27Al", "quadrupole_coupling_size_MHz": 10.7, "highest_NQR_line_MHz": 3.2}, "Sb": {"Vzz_1e21_V_per_m2": 10.9, "asymmetry": 0.57, "Vzz_axis": "along c (towards a neighbouring Al)", "isotope": "121Sb", "quadrupole_coupling_size_MHz": 143, "highest_NQR_line_MHz": 40.7}}}, "ground_state": {"method": "r²SCAN", "program": "dft", "energy_above_hull_meV_per_atom": 95, "magnetic_order": "ferromagnetic", "kind_of_order_is_decided_in_this_method": false}, "notes_on_the_results": {"notes": ["By Löwdin's projections, Sb's p orbital along the axis of Vzz holds 1.16 electrons, and the two across it 1.29 each on average. These counts move charge from anions to cations, so they compare only between sites with like neighbours, and to about 0.03 electron. In our tests an imbalance of under 0.2 electron followed the gradient poorly.", "At Ti1, Ti2 and Al, a coarser mesh of k-points may change the gradient by up to a quarter, or by 0.04 × 10²¹ V/m² where it is small.", "Where the asymmetry is near 1, Vzz's sign and axis say little.", "The remaining notes are on the crystal's structure and ground state.", "The magnetic order is undecided, since the lowest states are too close to rank with confidence. DFT often gives a metal weak moments that the real one lacks, so this one's may not be real."]}, "run_times": {"this_property": ["r²SCAN single point with electric field gradients, 2 runs (6 atoms, spin-polarised): 81 s (4,032 k-points) and 81 s (1,944 k-points) on 16 vCPUs.", "r²SCAN single point (6 atoms, 972 k-points, spin-polarised): 25 s on 16 vCPUs (AMD EPYC).", "Together these used 50 vCPU-minutes."]}}